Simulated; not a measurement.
{"formula": "SiC", "space_group": "R3m", "property": "self-trapping of a carrier as a small polaron", "of": {"carrier": "hole"}, "method": {"name": "r²SCAN supercell at one k-point, searched from several distortions in PBEsol, with the carrier's self-interaction avoided by taking its energy from an orbital of the distorted, neutral cell and its forces from a run with a twentieth of it", "program": "VASP 6.6.1, with our DFT code for the permittivities", "known_error": "In 34 cases in oxides and halides, of which only three were free holes, it agreed with measurement on whether a carrier traps itself."}, "notes": ["The supercell has 162 atoms, and its images lie 9.2 Å apart. In that cell, at one mean-value k-point, away from Γ, VASP relaxed three starting distortions with PBEsol, in which none bound the hole, and then the likeliest of them with r²SCAN. In r²SCAN, at that k-point, the undistorted cell's highest filled orbital is 86% on C and 14% on Si, counting only what lies within spheres about the atoms.", "Only a few of the crystal's bonds and sites were distorted, so a trap elsewhere isn't ruled out.", "The remaining notes are on the crystal's structure and ground state.", "The gap in r²SCAN is typically 20 to 30% too narrow, by our tests."], "structure": {"cell": {"a": 3.078, "c": 68.004}, "sites": [["Si", "3a", 0, 0, 0], ["Si", "3a", 0, 0, 0.0741], ["Si", "3a", 0, 0, 0.1482], ["Si", "3a", 0, 0, 0.2223], ["Si", "3a", 0, 0, 0.2963], ["Si", "3a", 0, 0, 0.4445], ["Si", "3a", 0, 0, 0.5926], ["Si", "3a", 0, 0, 0.7037], ["Si", "3a", 0, 0, 0.8519], ["C", "3a", 0, 0, 0.0278], ["C", "3a", 0, 0, 0.1019], ["C", "3a", 0, 0, 0.1759], ["C", "3a", 0, 0, 0.25], ["C", "3a", 0, 0, 0.3241], ["C", "3a", 0, 0, 0.4723], ["C", "3a", 0, 0, 0.6205], ["C", "3a", 0, 0, 0.7316], ["C", "3a", 0, 0, 0.8797]], "relaxed_in": "r²SCAN", "starting_structure": "a measured one from the Crystallography Open Database"}, "values": {"trapping_energy_eV": 0.0}, "ground_state": {"method": "r²SCAN", "program": "our DFT code", "energy_above_hull_meV_per_atom": 0, "magnetic_order": "none"}, "notes_on_the_results": {"notes": ["No self-trapped hole was found. From the likeliest starting structure it spread too far to count as localised in both functionals, even when the forces that it exerts on the atoms were artificially increased. So the trapping energy is given as 0. A large polaron, wider than the cell, isn't ruled out.", "A starting distortion around a single atom was calculated for C, and for no other element. A lower state may have been missed, since the starting structures covered three of the nine sites of C."]}, "run_times": {"this_property": ["Our DFT code, r²SCAN single point (18 atoms, 64 k-points): 4 s on 4 vCPUs (Intel Xeon 6975P-C).", "Our DFT code, r²SCAN DFPT Γ-point phonons, permittivity and Born charges with their ground state (18 atoms, 64 k-points, further k-points of its own for the field's response): 91 s on 4 vCPUs (Intel Xeon 6975P-C).", "pydefect, finite-size charge corrections, 4 runs: 4 s each on 4 vCPUs, summing to 16 s."]}}